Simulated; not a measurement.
{"formula": "Hf2SnC", "space_group": "P6_3/mmc", "property": "the elastic constants, and the bulk, shear and Young's moduli, in a hybrid", "method": {"name": "small strains in a hybrid, starting from the crystal as relaxed in PBE0", "program": "dft", "run_in": "PBE0", "as_run": ["The DFT code strained the relaxed crystal in PBE0. Its stresses are corrected for a coarse k-mesh by runs of r²SCAN. r²SCAN has next to no gap there, so that correction is rough. With unscreened exchange a metal's shear constants may be further off."], "in_general": "The crystal is strained slightly along each independent direction, in the hybrid that relaxed it and its own magnetic order. Each cell's atoms are relaxed on a coarse k-mesh, and r²SCAN's change of stress on a fine one corrects for that, except in a magnetic or correlated insulator, or where a strain nearly closes r²SCAN's gap. The moduli are Hill's means at 0 K. The DFT code relaxes the crystal and each strained cell's atoms, and gives the stresses. Our own scripts combine them and fit the constants.", "caveats": ["Those differ slightly, which adds to the error of any difference between the runs, and can by itself fail a check."]}, "caution": "Some of these results are doubtful; see the notes after them.", "values": {"bulk_modulus_in_GPa": 148, "shear_modulus_in_GPa": 89, "Young's_modulus_in_GPa": 223}, "structure": {"cell": {"a": 3.316, "c": 14.519}, "sites": [["Hf", "4f", "1/3", "2/3", 0.585], ["Sn", "2c", "1/3", "2/3", 0.25], ["C", "2a", 0, 0, 0]], "relaxed_in": "PBE0", "starting_structure": "a calculated one from the Materials Project"}, "notes_on_the_results": {"notes": ["The DFT code strained the relaxed crystal in PBE0. Its stresses are corrected for a coarse k-mesh by runs of r²SCAN. r²SCAN has next to no gap there, so that correction is rough. With unscreened exchange a metal's shear constants may be further off.", "Elastic constants in GPa (atoms relaxed under strains of about 2%, x along a and y in the plane of a and b): C₁₁ = 248, C₁₂ = 74.4, C₁₃ = 109, C₃₃ = 261, C₄₄ = 105.", "A polycrystal, by Hill's mean: bulk modulus 148 GPa, shear modulus 89.0 GPa, Young's modulus 223 GPa, Poisson's ratio 0.25.", "With 128 k-points on the coarse mesh in place of 98, the bulk and shear moduli are 147 and 92.0 GPa, and single strains' stiffnesses move by up to 8%.", "Held at the hybrid's lattice and not its own, and with its atoms relaxed, r²SCAN gives a bulk modulus of 148 GPa and a shear modulus of 93.0 GPa."], "on_the_method": {"caveats": ["With 128 k-points on the coarse mesh in place of 98, the bulk and shear moduli are 147 and 92.0 GPa, and single strains' stiffnesses move by up to 8%."]}}, "run_times": {"this_calculation": ["r²SCAN relaxation in a fixed cell for the elastic constants, 5 runs (8 atoms, 2,000 k-points): from 22 s (3 steps) to 3.2 min (4 steps) on 16 vCPUs, summing to 6.5 min.", "PBE0 relaxation in a fixed cell for the elastic constants, 4 runs (8 atoms, 98 k-points): from 82 s (3 steps) to 3.5 min (4 steps) on 16 vCPUs, summing to 9.7 min.", "r²SCAN single point for the elastic constants, 8 runs (8 atoms): from 4 s (98 k-points) to 7 s (128 k-points) on 4 vCPUs (AMD EPYC), summing to 42 s.", "r²SCAN single point for the elastic constants, 2 runs (8 atoms, 2,000 k-points): 15 to 16 s each on 4 vCPUs (AMD EPYC).", "r²SCAN single point for the elastic constants, 2 runs (8 atoms, 2,000 k-points): 32 to 39 s each on 16 vCPUs.", "PBE0 single point for the elastic constants, 4 runs (8 atoms, 128 k-points): 31 to 76 s each on 16 vCPUs (AMD EPYC), summing to 3.6 min.", "Together these used 5.7 vCPU-hours."]}}